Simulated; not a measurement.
{"formula": "Mg2Pd3Sn", "space_group": "R-3m", "property": "Bader charges", "method": {"name": "r²SCAN, with Bader's analysis of the density", "program": "our DFT code", "known_error": "In our tests on over 100 crystals, our DFT code's and VASP's mean charges of an element differed by 0.01 e in the median, and by about 0.3 e at most, in perchlorates, where our DFT code's match a calculation with all the electrons."}, "notes": ["A Bader charge is not an oxidation state: in a salt it's usually smaller, and in an alloy it also counts how the atoms share the space.", "Our own script averages the atoms' charges, and gives any maximum of the density on a bond between two like atoms of a non-metal or metalloid to those atoms.", "Electrons between the atoms, as in an electride, count as an atom's unless the density has a maximum there.", "The values leave out spin–orbit coupling."], "structure": {"cell": {"a": 5.518, "c": 12.35}, "sites": [["Mg", "6c", 0, 0, 0.3741], ["Pd", "9d", 0.5, 0, 0.5], ["Sn", "3a", 0, 0, 0]], "relaxed_in": "r²SCAN", "starting_structure": "a guess, made by putting other elements into a known structure and scaling its cell"}, "values": {"mean_charges_e": {"Mg": 1.56, "Pd": -1.06, "Sn": 0.06}, "mean_basin_volumes_Å3": {"Mg": 7.1, "Pd": 24.2, "Sn": 21.8}}, "ground_state": {"method": "r²SCAN", "program": "our DFT code", "energy_above_hull_meV_per_atom": 150, "magnetic_order": "none"}, "notes_on_the_results": {"notes": ["The remaining notes are on the crystal's structure and ground state.", "The crystal lies 150 meV per atom above another structure of this formula, one from Alexandria in space group P-3m1."]}, "run_times": {"this_property": ["Our DFT code, r²SCAN single point with Bader charges (6 atoms, 1,024 k-points): 13 s on 4 vCPUs (AMD EPYC)."]}}